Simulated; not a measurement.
{"formula": "Ge(TeO3)2", "space_group": "P2_1/c", "property": "point defect", "of": {"defect": "O vacancy", "site": ["O", "4e", 0.1867, 0.0877, 0.2383]}, "method": {"name": "HSE06 supercell at one k-point, with the atoms held where r²SCAN left them after a search in PBEsol, and corrected for its size", "program": "VASP 6.6.1, with our DFT code for the band gap and the permittivities, and pydefect 0.10.1 for the correction", "known_error": "Seven anion vacancies' levels were 0.5 eV from measured ones on average."}, "notes": ["A charge more negative than −2 would be unusual for this defect, and isn't counted.", "The remaining notes are on the crystal's structure and ground state.", "The gap in r²SCAN is typically 20 to 30% too narrow, by our tests."], "caution": "Some of these results are doubtful; see the notes after them.", "values": {"host_band_gap_eV": 5.38, "stable_charges": null, "transition_levels": [{"charges": "+2/+1", "above_valence_band_eV": 2.28, "below_conduction_band_eV": 3.09}, {"charges": "+1/0", "above_valence_band_eV": 2.45, "below_conduction_band_eV": 2.93}, {"charges": "0/-2", "above_valence_band_eV": null, "below_conduction_band_eV": null}]}, "structure": {"cell": {"a": 5.249, "b": 7.129, "c": 8.955, "beta": 124.51}, "sites": [["Ge", "2a", 0, 0, 0], ["Te", "4e", 0.3, 0.1565, 0.7804], ["O", "4e", 0.1867, 0.0877, 0.2383], ["O", "4e", 0.2742, 0.7076, 0.588], ["O", "4e", 0.2882, 0.1477, 0.9887]], "relaxed_in": "r²SCAN", "starting_structure": "a measured one from the Crystallography Open Database"}, "ground_state": {"method": "r²SCAN", "program": "our DFT code", "energy_above_hull_meV_per_atom": 0, "magnetic_order": "none"}, "notes_on_the_results": {"notes": ["Charges from +2 to −4 were calculated, in a supercell of 72 atoms whose images lie 10.5 Å apart. There, at one mean-value k-point, away from Γ, VASP relaxed 25 defect structures with PBEsol, and then, with r²SCAN, the best at each charge that the defect held. A relaxation stops, often at its first step in the second functional, once it is predicted to gain under 4 meV more in the first or 8 meV in the second, and that gain is counted. One that runs out of steps may have up to 50 meV left. The size correction (after Kumagai and Oba) uses a static permittivity of 7.6 to 9.2 by axis. Of three sites it is on the one that is lowest at a charge of +2, by 0.04 and 0.09 eV in PBEsol. Its other charges were started only there, and on another site its levels may differ.", "VASP then ran HSE06 on seven of the defect's structures and on the perfect cell, with the atoms held. Those are the states that were stable in r²SCAN or might become so, and the hybrid hasn't tested any other charge. The valence-band top is the perfect cell's highest level, moved by r²SCAN's step from its k-point to the true top, and the gap of 5.4 eV is HSE06's by our DFT code. These values leave out spin–orbit coupling, which narrows the ground state's gap by 0.09 eV.", "The study in r²SCAN has these doubts. At a charge of −2, but for the move of the conduction-band bottom to HSE06's, electrons are bound hardly more deeply than in the perfect crystal, if at all, and may lie on the host. So that charge isn't counted. At a charge of −4, but for the move of the conduction-band bottom to HSE06's, electrons are bound hardly more deeply than in the perfect crystal, if at all, and may lie on the host. So that charge isn't counted. Whether a charge more negative than 0 is stable isn't known, since that turns on an energy that this method can't give. The hybrid ran only on its structures, so a level beside a charge of −2 and −4 isn't settled here either.", "As the Fermi level rises through the gap, the defect's charge seems to go from +2 to +1, then 0, then −2, then −4. (+2/+1) lies 2.28 eV above the valence-band top and 3.09 eV below the conduction-band bottom. (+1/0) lies 2.45 eV above the valence-band top and 2.93 eV below the conduction-band bottom. (0/−2) isn't settled, and came out 4.24 eV above the valence-band top and 1.14 eV below the conduction-band bottom. It takes more than one electron at once (negative U), and there the charge −1 lies 0.35 eV higher. (−2/−4) isn't settled, and came out 4.77 eV above the valence-band top and 0.61 eV below the conduction-band bottom. It takes more than one electron at once (negative U), and there the charge −3 lies 0.34 eV higher.", "Counting from the valence-band top, the study from r²SCAN's energies, in the same gap, has (+2/+1) at 2.15 eV; (+1/0) at 2.40 eV; (0/−2) at 4.18 eV; (−2/−4) at 4.73 eV. Not all of that study's levels are settled.", "At a charge of +2, its nearest Ge (at first 1.88 Å away) moves about 0.25 Å outwards, and its nearest Te (at first 1.89 Å away) moves about 0.75 Å outwards. At a charge of +1, with one unpaired electron and 66% of the atoms' spin on one Te, its nearest Ge (at first 1.88 Å away) moves about 0.25 Å outwards, and its nearest Te (at first 1.89 Å away) moves about 0.1 Å outwards. At a charge of 0, its nearest Ge (at first 1.88 Å away) moves about 0.05 Å inwards, and its nearest Te (at first 1.89 Å away) moves about 0.15 Å inwards. At a charge of −2, its nearest Ge (at first 1.88 Å away) moves by under 0.05 Å on average, and its nearest Te (at first 1.89 Å away) moves about 0.8 Å inwards. At a charge of −4, one Te atom nearby moves 1.8 Å, into the empty site, and then has 1 Ge at 2.51 Å, 2 O at 2.90 to 3.00 Å and 1 Te at 3.07 Å.", "At a charge of −4 the defect has more electrons than its kind usually holds. The extra electrons may be trapped on the host's atoms beside it, and no run shows whether they would be lower if trapped far away.", "At a charge of −4 it has in effect become Te on O's site beside a vacancy of Te. No barrier to that change was calculated, so a plain vacancy may persist, with other levels. Only the nearest neighbours are listed, so longer bonds may be left out.", "The charge +1 is stable by only 0.09 eV, which is within this method's error, so it may not be stable at all. HSE06 often makes so wide a gap too narrow, by a few tenths of an eV or, in the widest, by over 2 eV, so levels may lie further from one edge or both than is given, and one just inside the true gap may be missed."]}, "run_times": {"this_property": ["Our DFT code, r²SCAN single point (18 atoms, 36 k-points): 9 s on 4 vCPUs (AMD EPYC).", "Our DFT code, HSE06 single point with band energies (18 atoms, 24 k-points, bands at 4 k-points): 73 s on 16 vCPUs (AMD EPYC).", "Our DFT code, r²SCAN single point with band energies (18 atoms, 64 k-points, bands at 4 k-points): 19 s on 4 vCPUs (AMD EPYC).", "Our DFT code, r²SCAN DFPT Γ-point phonons, permittivity and Born charges with their ground state (18 atoms, 36 k-points, further k-points of its own for the field's response): 38 s on 16 vCPUs (AMD EPYC).", "pydefect, finite-size charge corrections, 33 runs: 2 to 3 s each on 4 vCPUs (AMD EPYC), summing to 85 s.", "Its runs, timed or not, include those on the perfect crystal, and the semilocal search for the defect's structures."]}}